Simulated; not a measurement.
{"material": "C2/m Al₂O₃(100) on Pm-3m RuAl(110)", "what": "A dielectric film's permittivity, and the inverse capacitance of its ideal interface, calculated in r²SCAN+rVV10", "check_against_measurements": "The interface capacitance from this method failed its check against measurements, so it is only an ideal, abrupt interface's and shouldn't be taken for a real device's. On six measured capacitors it did worse than guessing, being about 60 m²/F too low for two of amorphous Al₂O₃, for which sapphire stood in, and from 7 too low to 9 too high for the others. The permittivities were far better than guessing, but also missed the bars that were set beforehand: the static one through a few crystals with soft modes, and the electronic one narrowly.", "cell": {"method": "Both lattices are from r²SCAN+rVV10 in VASP, and the electrode is strained to fit the film. This is the pair's smallest fit, whose faces needn't be those that would grow. The learned potential PET-MAD, with D3's dispersion, relaxed 32 placings and chose the endings and how the two lie. r²SCAN+rVV10 in our DFT code then relaxed the stack to 0.01 eV/Å, within any symmetry that it nearly had, and with the electrode's last 3 Å held where that potential left it. The DFT runs have no spin. It wasn't searched for unstable modes, and nothing tests whether the two would react.", "film": {"bulk_lattice_lengths_A": [11.754, 2.903, 5.61], "atoms": 120, "thickness_between_outer_atoms_A": 21.0, "plane_at_the_interface_before_relaxing": "3 Al and 6 O"}, "electrode": {"bulk_lattice_lengths_A": [2.979, 2.979, 2.979], "atoms": 40, "thickness_between_outer_atoms_A": 8.6, "plane_at_the_interface_before_relaxing": "4 Ru and 4 Al", "strain_in_the_plane": "−0.1% and −2.5%"}, "shortest_distance_across": "2.35 Å, from the electrode's Ru to the film's O"}, "definitions": "The permittivity is along the film's normal. For a film of thickness t, 1/C per area is t/(ε ε₀) plus this one interface's inverse capacitance, and a capacitor's other interface adds its own. t counts from where the film would begin if all its atoms had the density of its middle, and each Å by which that plane is moved into the film adds 11.29/ε m²/F. A negative value only means that the film acts thinner than t. The added oxide thickness is the same quantity in Å of SiO₂. The electrode's imperfect screening is included. A small part of that, the Fermi level's rise within its bands, was worked out from its levels outside the program. Here t counts from 1.45 Å above the electrode's highest atom. Our DFT code's own output counts t from the input's dielectric_boundary, midway between the two sides, and lacks that small part, so it prints another value.", "with_relaxed_ions": {"method": "r²SCAN+rVV10, on 9×2 k-points with 0.15 eV of Gaussian smearing. A charged sheet over the film draws in 3×10¹² electrons per cm², and the values come from a straight line through the potential's change in the film. The ions relax in its field, at 0 K, with the film free along its normal and in shear but clamped in its plane. Constant forces cancel those that the first relaxation left.", "program": "Our DFT code (PAW, 500 eV)", "known_error": "The permittivity was a median of 4% from measurements at room temperature, on 39 crystals, but four of the five measured above 30 came out 18 to 110% too high. The inverse capacitance failed its check, and in trials on about 40 stacks a thicker film, a tighter relaxation or an electrode's finer k-mesh moved it by up to 0.8 m²/F, but for one that then fell into another structure.", "errors_from_the_lines_bend_and_any_leak_alone": {"permittivity": 0.02, "inverse_capacitance_m2_per_F": 0.04}, "static_permittivity": 8.11, "inverse_interface_capacitance_m2_per_F": 0.3, "added_oxide_thickness_A": 0.1}, "with_frozen_ions": {"method": "r²SCAN+rVV10, on 9×2 k-points with 0.15 eV of Gaussian smearing. A charged sheet over the film draws in 3×10¹² electrons per cm², and the values come from a straight line through the potential's change in the film. The ions are frozen.", "program": "Our DFT code (PAW, 500 eV)", "known_error": "The permittivity was 5% too high on average, against 36 measured crystals. This inverse capacitance wasn't compared with measurements. A k-mesh twice as fine moved it by up to 0.3 m²/F on ten electrodes. VASP repeated it within 0.5 on five of the six stacks that had a value in both codes.", "errors_from_the_lines_bend_and_any_leak_alone": {"permittivity": 0.02, "inverse_capacitance_m2_per_F": 0.2}, "electronic_permittivity": 3.02, "inverse_interface_capacitance_m2_per_F": 0.4, "added_oxide_thickness_A": 0.1}, "bulk_crystal": {"method": "The dielectric response of the film's bulk crystal in r²SCAN+rVV10, along the film's normal, at 0 K and in a fixed cell", "program": "our DFT code", "known_error": "Against measurements, the electronic value was 5% too high on average (41 crystals). The static one was a median of 5% off (43), but up to 60% too high where a mode is soft, and over three times too high in rutile.", "pressure_at_this_lattice_GPa": 0.7, "static_permittivity": 8.03, "electronic_permittivity": 3.01}, "structure": {"about": "As relaxed above. The first 120 atoms are the film's.", "cell_in_the_plane_A": [[2.903, 0.0], [0.0, 16.829]], "symbols": "O O Al Al O O Al Al O O O O Al Al O O Al Al O O O O Al Al O O Al Al O O O O Al Al O O Al Al O O O O Al Al O O Al Al O O O O Al Al O O Al Al O O O O Al Al O O Al Al O O O O Al Al O O Al Al O O O O Al Al O O Al Al O O O O Al Al O O Al Al O O O O Al Al O O Al Al O O O O Al Al O O Al Al O O Ru Al Ru Al Ru Al Ru Al Ru Al Ru Al Ru Al Ru Al Ru Al Ru Al Ru Al Ru Al Ru Al Ru Al Ru Al Ru Al Ru Al Ru Al Ru Al Ru Al", "positions_A": "1.45 1.29 38.03; 1.45 4.45 38.00; 0.00 5.68 37.77; 1.45 2.86 37.19; 0.00 2.85 36.18; 0.00 5.70 35.96; 1.45 5.67 34.99; 0.00 2.94 34.30; 1.45 4.11 34.21; 1.45 1.60 34.10; 0.00 2.77 32.34; 2.90 0.25 32.22; 1.45 1.44 32.17; 0.00 4.30 31.41; 1.45 4.26 30.43; 1.45 1.55 30.31; 0.00 1.50 29.33; 1.45 4.38 28.56; 0.00 5.56 28.52; 2.90 3.03 28.39; 1.45 4.21 26.63; 1.45 1.68 26.50; 0.00 2.86 26.46; 1.45 5.73 25.69; 0.00 5.69 24.70; 0.00 2.99 24.60; 1.45 2.94 23.61; 0.00 0.21 22.85; 1.45 1.39 22.80; 1.45 4.46 22.67; 0.00 5.63 20.91; 0.00 3.12 20.78; 1.45 4.29 20.72; 0.00 1.57 19.98; 1.45 1.56 19.00; 1.45 4.39 18.83; 0.00 4.39 17.84; 1.45 1.55 17.15; 0.00 2.81 16.99; 0.00 0.32 17.06; 1.45 6.90 38.03; 1.45 10.06 38.00; 0.00 11.29 37.77; 1.45 8.47 37.19; 0.00 8.46 36.18; 0.00 11.31 35.96; 1.45 11.28 34.99; 0.00 8.55 34.30; 1.45 9.72 34.21; 1.45 7.21 34.10; 0.00 8.38 32.34; 2.90 5.86 32.22; 1.45 7.05 32.17; 0.00 9.91 31.41; 1.45 9.87 30.43; 1.45 7.16 30.31; 0.00 7.11 29.33; 1.45 9.99 28.56; 0.00 11.17 28.52; 2.90 8.64 28.39; 1.45 9.82 26.63; 1.45 7.29 26.50; 0.00 8.46 26.46; 1.45 11.34 25.70; 0.00 11.30 24.71; 0.00 8.59 24.60; 1.45 8.54 23.61; 0.00 5.81 22.84; 1.45 6.99 22.80; 1.45 10.07 22.68; 0.00 11.26 20.93; 0.00 8.73 20.80; 1.45 9.90 20.75; 0.00 7.18 20.00; 1.45 7.13 19.03; 1.45 10.03 18.89; 0.00 9.99 17.90; 1.45 7.20 17.17; 0.00 8.42 17.12; 0.00 5.96 16.99; 1.45 12.51 38.03; 1.45 15.67 38.00; 0.00 16.90 37.77; 1.45 14.08 37.19; 0.00 14.07 36.18; 0.00 16.92 35.96; 1.45 16.89 34.99; 0.00 14.16 34.30; 1.45 15.33 34.21; 1.45 12.82 34.10; 0.00 13.99 32.34; 2.90 11.47 32.22; 1.45 12.66 32.17; 0.00 15.52 31.41; 1.45 15.48 30.43; 1.45 12.77 30.31; 0.00 12.72 29.33; 1.45 15.60 28.56; 0.00 16.78 28.52; 2.90 14.25 28.39; 1.45 15.43 26.63; 1.45 12.90 26.50; 0.00 14.08 26.46; 1.45 16.96 25.69; 0.00 16.91 24.71; 0.00 14.21 24.60; 1.45 14.16 23.62; 0.00 11.42 22.86; 1.45 12.60 22.81; 1.45 15.69 22.67; 0.00 16.87 20.91; 0.00 14.33 20.81; 1.45 15.51 20.75; 0.00 12.78 20.00; 1.45 12.74 19.02; 1.45 15.60 18.89; 0.00 15.59 17.89; 1.45 12.78 17.17; 0.00 14.02 17.06; 0.00 11.53 16.99; 2.90 15.43 6.00; 1.45 13.33 6.02; 2.90 13.32 8.13; 1.45 15.43 8.10; 2.90 15.42 10.22; 1.45 13.31 10.19; 2.90 13.30 12.27; 1.45 15.42 12.34; 2.90 15.40 14.46; 1.45 13.32 14.26; 2.90 11.22 6.00; 1.45 9.12 6.02; 2.90 9.12 8.13; 1.45 11.22 8.10; 2.90 11.20 10.26; 1.45 9.11 10.24; 2.90 9.11 12.36; 1.45 11.20 12.44; 2.90 11.28 14.64; 1.45 9.14 14.41; 2.90 7.01 6.00; 1.45 4.91 6.02; 2.90 4.91 8.13; 1.45 7.01 8.10; 2.90 7.01 10.25; 1.45 4.91 10.22; 2.90 4.89 12.32; 1.45 7.00 12.41; 2.90 6.98 14.56; 1.45 4.85 14.35; 2.90 2.81 6.00; 1.45 0.70 6.02; 2.90 0.70 8.13; 1.45 2.81 8.10; 2.90 2.80 10.26; 1.45 0.70 10.21; 2.90 0.70 12.30; 1.45 2.79 12.44; 2.90 2.76 14.65; 1.45 0.68 14.32"}, "run_times": ["structure search with the learned potential PET-MAD and D3 (160 atoms): 396 s on 16 vCPUs (AMD EPYC).", "r²SCAN+rVV10 relaxation of the stack in our DFT code (160 atoms): 642 s on 16 vCPUs (AMD EPYC).", "r²SCAN+rVV10 gating of the stack with frozen ions in our DFT code (160 atoms): 697 s on 16 vCPUs (AMD EPYC).", "r²SCAN+rVV10 gating of the stack with relaxed ions in our DFT code (160 atoms): 2,132 s on 32 vCPUs (AMD EPYC).", "r²SCAN+rVV10 dielectric response of the bulk crystal in our DFT code (10 atoms): 61 s on 16 vCPUs (AMD EPYC)."]}